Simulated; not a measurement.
{"formula": "FeRuPt6", "space_group": "C2/m", "property": "altermagnetism and spin splitting", "method": {"name": "r²SCAN", "program": "dft", "known_error": "Its classing of a given order agreed with a second analysis for all 137 antiferromagnets in our tests, so it is as sure as the calculated order and structure."}, "notes": ["The values leave out spin–orbit coupling.", "The remaining notes are on the crystal's structure and ground state.", "r²SCAN puts the magnetic metals Cr, Fe and Co too low in energy beside many of their compounds, so one that has been made can seem unstable, most of all where that element is among its competing phases.", "The magnetic orders were compared without spin–orbit coupling, which is strong on Ru, and can change which is lowest.", "r²SCAN can give a metal moments that are too large, or that the real one lacks, and can choose the wrong order."], "values": {"is_altermagnet": false, "largest_spin_moment_within_a_sphere_μB": 3.52}, "structure": {"cell": {"a": 8.76, "b": 3.895, "c": 7.747, "beta": 116.26}, "sites": [["Fe", "2a", 0, 0, 0], ["Ru", "2c", 0, 0, 0.5], ["Pt", "4i", 0.2486, 0, 0.3734], ["Pt", "4i", 0.2467, 0, 0.8742], ["Pt", "4i", 0.4998, 0, 0.7546]], "relaxed_in": "r²SCAN", "starting_structure": "a calculated one from the Alexandria database"}, "ground_state": {"method": "r²SCAN", "program": "dft", "energy_above_hull_meV_per_atom": 63, "magnetic_order": "antiferromagnetic"}, "notes_on_the_results": {"notes": ["In the calculated order, spins are parallel out to 3.87 Å, and opposed in all of the Fe–Fe pairs at 3.90 Å and in all of the Ru–Ru pairs at 3.90 Å. The real crystal's pattern can be another.", "It isn't an altermagnet, since a translation takes one spin's atoms to the other's, which makes the two spins' bands the same at every k-point. None of the orders that were searched is one."]}}